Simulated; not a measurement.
{"formula": "InMoF6", "space_group": "C2/m", "property": "band gap", "method": {"name": "HSE06, without phonons or spin–orbit coupling", "program": "dft", "known_error": "In our one test on a magnet of a 4d or 5d metal HSE06's gap was about 2 eV wider than the measured one, and in 44 magnetic insulators of 3d metals it missed by 0.7 eV on average."}, "notes": ["Whether the gap is direct is judged in the zone of the magnetic cell, which is twice as large as the crystal's primitive cell and folds its bands.", "Excitations within a partly filled d shell can absorb light far below this gap.", "HSE06 with spin–orbit coupling isn't set up here for magnets.", "Spin–orbit coupling, which is left out, may change this gap.", "An atomic sphere holds only a third to three quarters of a 4d or 5d ion's spin.", "The remaining notes are on the crystal's structure and ground state.", "r²SCAN+U+rVV10 can choose the wrong magnetic order, or give one to a crystal that really has none."], "caution": "The crystal's structure or ground state is in some doubt; see the notes after the results.", "values": {"band_gap_eV": 3.32, "gap_type": "indirect, but nearly direct", "least_direct_gap_eV": 3.34, "band_gap_with_spin_orbit_eV": null, "sizes_of_the_largest_moments_within_atomic_spheres_μB": {"Mo": 1.74}}, "structure": {"cell": {"a": 5.263, "b": 8.11, "c": 5.265, "beta": 102.27}, "sites": [["In", "2a", 0, 0, 0], ["Mo", "2d", 0, 0.5, 0.5], ["F", "4i", 0.2367, 0, 0.7359], ["F", "8j", 0.2407, 0.3423, 0.7554]], "relaxed_in": "r²SCAN+U+rVV10 (U = 2.7 eV on Mo)", "starting_structure": "a calculated one from the Alexandria database"}, "ground_state": {"method": "r²SCAN+U+rVV10", "program": "dft", "energy_above_hull_meV_per_atom": 64, "band_gap_eV": 3.18, "magnetic_order": "antiferromagnetic", "kind_of_order_is_decided_in_this_method": false}, "notes_on_the_results": {"notes": ["The remaining notes are on the crystal's structure and ground state.", "Another structure of this formula, one from Alexandria in space group Fm-3m, lies 9 meV per atom below the crystal.", "The magnetic order is undecided, since the lowest states are too close to rank with confidence.", "The gap in r²SCAN+U+rVV10 may be too narrow, but a U on Mo or W can also open a gap in a crystal that is really a metal."]}, "run_times": {"this_property": ["HSE06 single point, 2 runs (16 atoms, 32 k-points, spin-polarised): 23 to 24 s each on 16 vCPUs (AMD EPYC).", "PBEsol+U single point (16 atoms, 12 k-points, spin-polarised): 10 s on 4 vCPUs (AMD EPYC).", "Together these used 13 vCPU-minutes."]}}